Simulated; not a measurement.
{"material": "amorphous SiO₂/largely crystalline HfO₂ with an oxide layer of 75% Na and 25% Li", "family": "dipole layers between amorphous silica and largely crystalline hafnia", "design": {"dopant": "Li", "codopant": "Na", "share": 75}, "added_cations_1e14_per_cm2": {"Li": 1.81, "Na": 5.44}, "method": "Learned potentials made this structure. NEP89 quenched the two films, and PET-MAD relaxed them, and then, with every mass set to 25 u, melted the middle of the stack at 5000 K, held it at 3200 K for 4.5 ps, cooled it to 1400 K in 9 ps and then to 100 K, and relaxed it. r²SCAN at 500 eV (PAW, Γ point, dipole correction) then relaxed it for up to 12 steps, towards 0.12 eV/Å. Atoms tagged 0 stayed where the potentials put them, and those tagged 2 moved as one body. The undoped stacks' and crystalline oxides' values were calculated beforehand in the DFT code, with the same PAW files. A threshold shift is the vacuum step of a blank, which is the same stack with a layer of HfO₂, less this stack's.", "check_against_measurements": "This method missed its check: for six elements, differences between mean shifts were 0.32 V off, where 0.25 was allowed and predicting no change gives 0.44. That supports a large change's direction, and not its size. The other quantities are unchecked. No measured shift was compared for Li. No measured shift was compared for Na.", "limits": "There is no silicon channel, gate metal or fixed charge, and the layer was put at the interface by hand. The potentials have no explicit long-range electrostatics. PET-MAD's energies favour large dipoles more than r²SCAN's do, so it probably exaggerates differences between layers. The slab's free faces can set its gap. The melt's height is fixed by an assumed volume for each oxide, which the added thickness mostly repeats.", "note": "This is one small glass. Its step scatters from glass to glass by 0.6 to 1.2 V, depending on the layer, so only the mean of many is a prediction. A state's shares are as the DFT code divides it among the atoms, and another division would give other shares.", "zero_of_the_shifts": "The blank only adds HfO₂ to HfO₂, which should shift nothing, yet its vacuum step lies 0.26 ± 0.05 V from that of the stack with no layer, for an unknown cause. So the zero of these shifts is unsure by about that much, and those from the blank were mostly more negative than the measured ones.", "threshold_shift_of_all_cells_V": {"mean": -1.454, "standard_error": 0.088, "cells": 125, "mean_from_the_stack_with_no_layer": -1.189}, "r2SCAN": {"vacuum_step_hafnia_less_silica_eV": 0.421, "slab_gap_eV": 3.449, "highest_filled_state_shares": {"O": 0.94, "Si": 0.0, "Hf": 0.05, "Li": 0.0, "Na": 0.0}, "lowest_empty_state_shares": {"O": 0.66, "Si": 0.22, "Hf": 0.01, "Li": 0.01, "Na": 0.1}, "threshold_shift_V": -1.786, "largest_force_left_eV_per_angstrom": 0.085, "dopants": {"Li": {"effective_coordination_number": 2.64, "oxygen_bond_angstrom": 1.938, "share_of_its_oxygens_on_Si": 0.2, "share_of_its_oxygens_on_Hf": 0.8}, "Na": {"effective_coordination_number": 3.97, "oxygen_bond_angstrom": 2.356, "share_of_its_oxygens_on_Si": 0.6, "share_of_its_oxygens_on_Hf": 0.55}}, "Si_O_Si_bridges": 43, "oxygens_on_one_Si": 10, "O_O_bonds": 0}, "structure_from_the_learned_potentials": {"cell_angstrom": [10.5, 10.5, 28.0], "elements": "O O O O O Si Si O Si Si Si Si O O O O O O Si O O O Si O Si Si O Si Si O O O O O O Si O O O O Si O O O O Si Si Si O O O Si Si Si O O O O O O O Si O O O Si O O Si Si O O Hf O O O Hf Hf O O O O Hf O O Hf O O Hf O Hf O O O Hf O O O O O Hf Hf O O O O O O O Hf O O O O O O O Hf Hf Hf Hf O O O O O Hf O O Hf Hf O O Hf Hf O O Hf Hf O Hf Hf O O O Li O Na Na Na O Na Na O Li Na", "tags": "000111011101001011000011101100111010001100010100101011000010011110001111122112112121112111222211122221122222211211121122211122222212112112111221111111111111", "positions_angstrom": [[0.65, 7.372, 8.656], [7.923, 1.244, 8.885], [8.606, 9.774, 5.872], [9.044, 3.281, 16.635], [0.626, 9.194, 10.424], [7.828, 6.583, 10.064], [7.054, 9.508, 6.314], [6.539, 6.24, 11.036], [8.129, 2.833, 9.232], [5.938, 1.96, 10.98], [3.577, 5.791, 7.247], [5.296, 5.634, 12.017], [9.646, 9.429, 8.179], [1.666, 3.479, 5.32], [8.781, 7.991, 10.192], [0.365, 2.667, 7.418], [10.238, 4.106, 12.354], [2.126, 3.006, 12.658], [6.63, 6.561, 7.05], [2.725, 1.775, 6.941], [2.504, 6.864, 6.647], [7.392, 6.573, 8.494], [2.938, 2.276, 11.465], [2.499, 0.71, 11.248], [5.503, 3.516, 14.436], [6.426, 0.661, 8.622], [5.612, 0.674, 10.0], [10.136, 4.449, 10.784], [10.016, 9.482, 6.611], [9.395, 3.806, 5.547], [9.516, 3.192, 9.981], [9.017, 5.585, 10.514], [5.284, 10.284, 13.393], [0.58, 0.2, 6.428], [3.978, 3.316, 14.973], [1.262, 1.297, 7.431], [8.175, 3.65, 7.86], [7.003, 2.709, 5.621], [6.75, 3.125, 10.133], [3.944, 5.285, 11.09], [0.353, 3.848, 6.271], [1.536, 0.612, 8.86], [5.041, 6.431, 7.338], [4.545, 2.309, 11.703], [3.737, 4.37, 6.501], [1.069, 4.073, 13.356], [5.783, 1.675, 5.93], [3.136, 2.977, 5.936], [6.376, 4.171, 15.622], [4.432, 2.27, 5.203], [4.862, 6.762, 13.071], [7.929, 3.869, 6.273], [2.712, 4.781, 10.116], [1.067, 0.327, 10.437], [6.676, 9.743, 7.887], [6.801, 7.912, 6.145], [5.627, 1.62, 7.564], [6.175, 0.134, 5.488], [1.702, 5.552, 13.475], [0.434, 5.36, 6.888], [0.163, 8.031, 6.194], [10.16, 8.46, 9.347], [10.389, 1.012, 11.203], [6.303, 2.058, 14.398], [5.701, 4.347, 12.974], [0.928, 6.899, 7.101], [2.892, 5.455, 8.678], [7.207, 5.324, 6.163], [6.564, 0.702, 13.494], [10.488, 2.7, 16.103], [2.725, 3.154, 10.102], [1.125, 5.114, 10.489], [8.68, 9.758, 15.651], [1.606, 0.181, 20.784], [10.35, 8.286, 22.794], [1.5, 8.854, 17.945], [3.243, 7.689, 17.466], [3.353, 1.597, 21.268], [9.243, 9.166, 17.687], [1.581, 6.286, 17.101], [6.854, 0.227, 22.739], [1.279, 3.272, 17.014], [10.351, 6.846, 21.271], [8.851, 6.298, 17.023], [10.328, 1.149, 15.649], [8.671, 5.222, 18.667], [5.102, 7.96, 20.981], [10.378, 1.022, 19.038], [10.403, 7.566, 17.199], [3.495, 4.095, 18.22], [5.102, 9.434, 22.369], [8.613, 5.432, 20.785], [3.352, 0.228, 22.741], [8.599, 7.958, 20.983], [8.428, 0.154, 18.705], [2.38, 0.886, 16.766], [6.882, 6.537, 19.178], [6.848, 8.286, 22.797], [5.102, 2.712, 20.977], [6.854, 5.476, 22.74], [5.102, 4.183, 22.368], [1.504, 4.953, 18.627], [3.354, 6.543, 19.183], [10.355, 5.477, 22.744], [3.352, 5.478, 22.742], [3.353, 8.288, 22.795], [8.613, 0.18, 20.785], [1.605, 5.43, 20.785], [10.354, 0.226, 22.742], [1.665, 0.25, 18.539], [2.43, 8.43, 12.746], [8.603, 2.709, 20.982], [0.394, 3.444, 14.648], [8.02, 0.064, 13.841], [10.247, 8.483, 15.375], [1.602, 7.959, 20.984], [3.163, 8.098, 15.474], [3.042, 7.059, 13.849], [3.351, 6.848, 21.27], [6.85, 6.847, 21.271], [1.603, 9.433, 22.37], [5.18, 1.769, 17.125], [4.175, 9.395, 17.847], [10.278, 4.104, 18.973], [5.107, 0.184, 20.784], [10.354, 3.036, 22.792], [8.603, 9.432, 22.37], [6.851, 3.038, 22.794], [1.605, 2.709, 20.981], [1.605, 4.182, 22.369], [7.094, 2.692, 16.929], [3.355, 3.037, 22.794], [4.957, 6.592, 17.106], [5.196, 5.416, 18.647], [6.852, 1.599, 21.269], [10.355, 6.65, 19.144], [6.942, 1.609, 19.118], [8.606, 4.182, 22.369], [5.234, 0.333, 18.681], [7.864, 0.803, 16.819], [3.324, 2.621, 16.804], [10.354, 1.596, 21.268], [5.104, 5.433, 20.783], [3.343, 1.29, 19.168], [6.761, 9.544, 18.838], [3.743, 9.776, 12.416], [7.008, 1.401, 12.032], [0.635, 7.351, 11.987], [8.521, 10.296, 11.326], [6.954, 6.376, 15.641], [6.859, 4.154, 18.295], [9.703, 1.732, 13.315], [5.131, 9.399, 15.537], [7.194, 8.602, 15.853], [7.031, 8.021, 17.808], [1.515, 9.945, 15.243]]}, "structure_after_r2SCAN": {"cell_angstrom": [10.5, 10.5, 28.0], "elements": "O O O O O Si Si O Si Si Si Si O O O O O O Si O O O Si O Si Si O Si Si O O O O O O Si O O O O Si O O O O Si Si Si O O O Si Si Si O O O O O O O Si O O O Si O O Si Si O O Hf O O O Hf Hf O O O O Hf O O Hf O O Hf O Hf O O O Hf O O O O O Hf Hf O O O O O O O Hf O O O O O O O Hf Hf Hf Hf O O O O O Hf O O Hf Hf O O Hf Hf O O Hf Hf O Hf Hf O O O Li O Na Na Na O Na Na O Li Na", "tags": "000111011101001011000011101100111010001100010100101011000010011110001111122112112121112111222211122221122222211211121122211122222212112112111221111111111111", "positions_angstrom": [[0.65, 7.372, 8.656], [7.923, 1.244, 8.885], [8.606, 9.774, 5.872], [9.564, 3.396, 16.741], [0.617, 9.258, 10.449], [7.9, 6.601, 10.038], [7.054, 9.508, 6.314], [6.627, 6.286, 10.998], [8.114, 2.844, 9.24], [5.98, 1.973, 10.956], [3.577, 5.791, 7.247], [5.403, 5.653, 11.952], [9.646, 9.429, 8.179], [1.666, 3.479, 5.32], [8.806, 8.018, 10.179], [0.365, 2.667, 7.418], [10.308, 4.184, 12.351], [2.224, 3.127, 12.59], [6.63, 6.561, 7.05], [2.725, 1.775, 6.941], [2.504, 6.864, 6.647], [7.392, 6.573, 8.494], [3.041, 2.309, 11.453], [2.599, 0.747, 11.227], [5.881, 3.582, 14.349], [6.426, 0.661, 8.622], [5.596, 0.685, 9.988], [10.181, 4.452, 10.765], [10.016, 9.482, 6.611], [9.395, 3.806, 5.547], [9.48, 3.186, 10.018], [9.095, 5.597, 10.416], [5.67, 10.25, 13.27], [0.58, 0.2, 6.428], [4.393, 3.447, 14.961], [1.262, 1.297, 7.431], [8.175, 3.65, 7.86], [7.003, 2.709, 5.621], [6.699, 3.156, 10.053], [4.048, 5.268, 11.039], [0.353, 3.848, 6.271], [1.536, 0.612, 8.86], [5.041, 6.431, 7.338], [4.638, 2.298, 11.776], [3.737, 4.37, 6.501], [1.201, 4.253, 13.275], [5.783, 1.675, 5.93], [3.136, 2.977, 5.936], [6.899, 4.206, 15.435], [4.432, 2.27, 5.203], [4.955, 6.817, 12.95], [7.929, 3.869, 6.273], [2.792, 4.747, 10.105], [1.153, 0.368, 10.459], [6.676, 9.743, 7.887], [6.801, 7.912, 6.145], [5.627, 1.62, 7.564], [6.175, 0.134, 5.488], [1.813, 5.735, 13.315], [0.434, 5.36, 6.888], [0.163, 8.031, 6.194], [10.196, 8.475, 9.368], [10.528, 1.118, 11.234], [6.59, 2.102, 14.211], [5.931, 4.407, 12.879], [0.928, 6.899, 7.101], [2.892, 5.455, 8.678], [7.207, 5.324, 6.163], [6.889, 0.749, 13.356], [10.969, 2.853, 16.054], [2.915, 3.124, 10.044], [1.19, 4.97, 10.412], [9.172, 9.88, 15.453], [2.209, 0.373, 20.568], [10.953, 8.478, 22.578], [2.011, 8.961, 17.719], [3.766, 7.831, 17.258], [3.956, 1.789, 21.052], [9.792, 9.289, 17.43], [2.145, 6.418, 16.851], [7.458, 0.42, 22.523], [1.815, 3.401, 16.878], [10.954, 7.038, 21.055], [9.444, 6.36, 16.792], [10.81, 1.335, 15.494], [9.264, 5.301, 18.461], [5.705, 8.152, 20.765], [10.98, 1.13, 18.798], [10.952, 7.67, 16.968], [4.059, 4.28, 18.098], [5.706, 9.626, 22.153], [9.217, 5.624, 20.569], [3.956, 0.42, 22.525], [9.202, 8.15, 20.767], [9.033, 0.303, 18.486], [2.87, 0.998, 16.599], [7.483, 6.714, 18.949], [7.452, 8.478, 22.581], [5.705, 2.904, 20.761], [7.457, 5.669, 22.524], [5.706, 4.375, 22.152], [2.094, 5.136, 18.458], [3.916, 6.729, 18.974], [10.958, 5.669, 22.528], [3.956, 5.671, 22.526], [3.956, 8.48, 22.579], [9.217, 0.372, 20.569], [2.208, 5.623, 20.569], [10.958, 0.418, 22.526], [2.262, 0.325, 18.364], [2.611, 8.654, 12.702], [9.206, 2.901, 20.766], [0.627, 3.73, 14.648], [8.387, 0.182, 13.664], [10.75, 8.594, 15.054], [2.205, 8.151, 20.768], [3.608, 8.265, 15.289], [3.182, 7.213, 13.73], [3.954, 7.04, 21.054], [7.453, 7.04, 21.055], [2.206, 9.625, 22.154], [5.726, 1.851, 16.945], [4.647, 9.547, 17.741], [10.904, 4.272, 18.878], [5.71, 0.377, 20.568], [10.958, 3.228, 22.576], [9.206, 9.624, 22.154], [7.454, 3.23, 22.578], [2.209, 2.901, 20.765], [2.208, 4.374, 22.154], [7.588, 2.799, 16.85], [3.958, 3.229, 22.578], [5.515, 6.787, 16.884], [5.774, 5.629, 18.453], [7.455, 1.791, 21.053], [10.937, 6.816, 18.896], [7.547, 1.772, 18.885], [9.209, 4.375, 22.153], [5.811, 0.44, 18.486], [8.385, 0.918, 16.604], [3.838, 2.71, 16.799], [10.957, 1.788, 21.052], [5.707, 5.625, 20.567], [3.92, 1.511, 18.918], [7.357, 9.696, 18.631], [4.068, 9.833, 12.352], [7.188, 1.436, 11.858], [0.395, 8.063, 12.818], [8.691, 10.392, 11.197], [7.493, 6.41, 15.511], [7.371, 4.327, 18.136], [9.954, 1.916, 13.289], [5.665, 9.254, 15.312], [7.754, 8.657, 15.632], [7.659, 8.158, 17.63], [2.037, 10.172, 15.024]]}, "run_times": ["melt and quench of 2 cells with the learned potential PET-MAD, 64 runs (156 atoms): 2,071 to 7,393 s each on 4 vCPUs (AMD EPYC, Intel Xeon).", "r²SCAN relaxation, 126 runs (156 atoms): 105 to 1,042 s each on 16 vCPUs (AMD EPYC, Intel Xeon).", "HSE06 single point, 4 runs (156 atoms): 309 to 415 s each on 16 vCPUs (AMD EPYC)."]}